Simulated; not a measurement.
{"formula": "Rb3Na3CrBr8", "space_group": "C2/m", "property": "magnetic ground state among collinear orders", "method": {"name": "r²SCAN+U+rVV10 (U = 1 eV on Cr)", "program": "dft", "known_error": "On oxides and halides with a U in our tests, it told rightly whether a magnet has a net moment or is an antiferromagnet in 158 of 184, missed measured ordered moments by 0.3 μB on average, and gave an order to 10 of 11 that really have none. Its competing phases and elements may have used any of our builds. Put on one zero, their energies agreed within 0.13 meV per atom in nine of ten, but about one magnetic run in fifty ended in another state."}, "notes": ["The moments are spins alone, and a site's is that within a sphere whose radius is about 0.4 of its atom's shortest bond.", "In our tests on five chlorides and bromides, the gap in r²SCAN with a U was up to 1.5 eV too narrow.", "With a U, an order of the d orbitals can distort a crystal far more than it really does."], "caution": "Some of these results are doubtful; see the notes after them.", "structure": {"cell": {"a": 14.99, "b": 8.49, "c": 9.246, "beta": 123.03}, "sites": [["Rb", "2a", 0, 0, 0], ["Rb", "4e", 0.25, 0.25, 0], ["Na", "2d", 0, 0.5, 0.5], ["Na", "4f", 0.25, 0.25, 0.5], ["Cr", "2c", 0, 0, 0.5], ["Br", "4i", 0.2434, 0, 0.715], ["Br", "4i", 0.2644, 0, 0.2912], ["Br", "8j", 0.0109, 0.219, 0.314]], "relaxed_in": "r²SCAN+U+rVV10 (U = 1 eV on Cr)", "starting_structure": "a calculated one from the Alexandria database"}, "values": {"magnetic_order": "ferromagnetic", "kind_of_order_is_decided_in_this_method": false, "net_moment_μB_per_formula_unit": 4.0, "magnetisation_T": 0.095, "site_moments_μB": {"Cr": 3.62}, "list_of_orders": [{"order": "parallel spins", "energy_meV_per_magnetic_atom": 0}, {"order": "spins opposed in none of the Cr–Cr pairs at 8.49 Å, none at 8.61 Å and all at 9.17 Å", "energy_meV_per_magnetic_atom": 0.1}, {"order": "spins opposed in all of the Cr–Cr pairs at 8.49 Å, half at 8.61 Å and half at 9.17 Å", "energy_meV_per_magnetic_atom": 0.3}, {"order": "spins opposed in none of the Cr–Cr pairs at 8.49 Å, all at 8.61 Å and none at 9.17 Å", "energy_meV_per_magnetic_atom": 0.6}]}, "ground_state": {"method": "r²SCAN+U+rVV10", "program": "dft", "energy_above_hull_meV_per_atom": 47}, "notes_on_the_results": {"notes": ["By their coarse meshes of k-points, the list's energies can be several meV off.", "The crystal's relaxation began in space group R-3m with 15 atoms in the primitive cell, and didn't keep that symmetry.", "The magnetic order is undecided, since the lowest states are too close to rank with confidence. One of them has opposed spins and no net moment, and the values are for another. The spins lie 8.5 Å or more apart and hardly couple, so they would be paramagnetic at all but the lowest temperatures.", "This is the lowest state found from five collinear starts. The list's distances and energies, per Cr, are from rougher runs with fewer k-points, on the structure relaxed from parallel spins. With the full k-points, and relaxed only where that promised a gain, the best other state lies 0.1 meV per Cr higher. In the rougher runs, an opposed order at +0.3 meV per Cr has a gap in r²SCAN+U+rVV10 that is 0.10 eV wider than parallel spins'. The list leaves out further states, from +0.7 up.", "The electrons with a U may settle in several states, and this is the lowest that a search found in this cell. The orbitals with a U have less symmetry than the starting structure, and the atoms were free to follow. A run that starts from free atoms' orbitals, with high parallel spins, ends instead in a metal. That lies 13 meV per atom above the lowest state that a search of the orbitals finds, with both on a starting guess that a learned potential had relaxed and DFT hadn't."]}}